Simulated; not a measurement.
{"formula": "KPbCl3", "space_group": "Cmcm", "property": "refractive index and optical absorption", "method": {"name": "r²SCAN+rVV10 by independent particles, moved to HSE06's gap, without excitons, local fields, phonons or spin–orbit coupling", "program": "dft", "known_error": "In our tests on 54 crystals with direct gaps over 1.2 eV, it missed the refractive index measured below the gap by 3% on average, while Abbe numbers were about a quarter too high, and absorption near the edge was often only half the measured."}, "notes": ["If p, d or f levels of Pb form a band edge, spin–orbit coupling mixes them, which can brighten a weak or forbidden transition, though not one that parity forbids, and can shrink the spread between polarisations.", "The onsets share the error of HSE06's gap. In our tests on 56 compounds of Tl, Pb or Bi, HSE06 without spin–orbit coupling missed the measured gap by 0.5 eV on average, and was usually too wide.", "If this is a halide perovskite, its gap with the coupling is far too narrow: in our tests by 0.5 eV with germanium, and in static cubic cells by 1.1 to 2.1 with tin and 1.5 with lead.", "Coordinates of k are in the reciprocal axes of the conventional cell.", "The remaining notes are on the crystal's structure and ground state.", "Without spin–orbit coupling, the gap in r²SCAN+rVV10 of a halide of Tl or Pb is typically about 10% too narrow.", "With spin–orbit coupling a gap in r²SCAN+rVV10 is usually too narrow, so it needn't be nearer the real one than the gap without."], "caution": "Some of these results are doubtful; see the notes after them.", "values": {"refractive_index_at_long_wavelengths": 1.88, "electronic_permittivity": 3.55, "refractive_index_at_589_nm": 1.94, "refractive_index_at_589_nm_by_polarisation": {"along a": 1.94, "along b": 1.93, "along c": 1.94}, "birefringence_at_long_wavelengths": 0.016, "birefringence_at_589_nm": 0.018, "abbe_number": 23, "onset_of_direct_absorption_at_1_per_μm_eV": 4.46, "onset_above_band_gap_eV": 0.25, "onset_of_direct_absorption_at_10_per_μm_eV": 4.83, "direct_absorption_at_589_nm_per_μm": 0, "efficiency_of_an_ideal_solar_cell_0.5_μm_thick_by_direct_absorption_percent": 0.0}, "structure": {"cell": {"a": 4.179, "b": 13.52, "c": 10.459}, "sites": [["K", "4c", 0, 0.2496, 0.25], ["Pb", "4a", 0, 0, 0], ["Cl", "4c", 0, 0.9173, 0.25], ["Cl", "8f", 0, 0.3583, 0.561]], "relaxed_in": "r²SCAN+rVV10", "starting_structure": "a calculated one from the Open Quantum Materials Database"}, "ground_state": {"method": "r²SCAN+rVV10", "program": "dft", "energy_above_hull_meV_per_atom": 26, "magnetic_order": "none"}, "notes_on_the_results": {"notes": ["Every transition is moved up by 0.54 eV, which makes the least direct gap 4.33 eV, as in HSE06. The band gap in HSE06 is 4.20 eV, and without phonons nothing is absorbed between the two.", "The transition across r²SCAN+rVV10's least direct gap, at the zone-boundary point k = (0, 1, 0), is weak: its Kane energy 2|p|²/m is 0.54 eV, as a mean over polarisations (0.00 along a, 0.00 along b and 1.6 along c). The first transition at that point whose mean Kane energy is 1 eV or more lies 0.46 eV higher.", "Some polarisation reaches 1 per μm at 4.38 eV, and at 4.92 eV all of them do, a spread of 0.54 eV. By axis, it is first reached at 4.92 eV along a, 4.45 eV along b and 4.38 eV along c.", "Up to 11 eV, the mean ε₂, smoothed by 0.1 eV, has a peak of 7.6 at 6.7 eV.", "Spin–orbit coupling, which is left out, narrows the least direct gap by 0.73 eV, and may move the onsets by as much."]}, "run_times": {"this_property": ["HSE06 single point with band energies (10 atoms, 24 k-points, bands at 4 k-points): 19 s on 16 vCPUs (Intel Xeon).", "r²SCAN+rVV10 single point with independent-particle optics (10 atoms, 81 k-points, 97 bands, k·p interpolation between the k-points): 67 s on 4 vCPUs (Intel Xeon).", "r²SCAN+rVV10 single point with independent-particle optics (10 atoms, 81 k-points, 1 k-point for the optics, 26 empty bands): 38 s on 4 vCPUs (Intel Xeon).", "Together these used 12 vCPU-minutes."]}}